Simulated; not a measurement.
{"formula": "InN", "space_group": "P6_3mc", "property": "the electronic permittivity and Born charges in a chosen functional, on the same structure", "method": {"name": "the electrons' response, starting from the crystal as relaxed in r²SCAN", "program": "our DFT code", "settings": {"functional": "hse06"}, "run_in": "HSE06", "as_run": ["Our DFT code calculated the response to a field by perturbation theory in HSE06, on the structure from r²SCAN."], "by_quantity": ["birefringence: HSE06, on the structure from r²SCAN, of the electrons alone, at long wavelengths; in size", "electronic permittivity: HSE06, on the structure from r²SCAN", "refractive index: HSE06, on the structure from r²SCAN, of the electrons alone, at long wavelengths"], "in_general": "Perturbation theory in the chosen functional, with no U, gives the electrons' response to a uniform field, with local fields and exchange and correlation. The structure and magnetic order stay the ground state's, so a difference between functionals is the electrons' alone. Against about 20 crystals' measurements, the mean permittivity in PBEsol was typically 10% high, in r²SCAN 4% high and in HSE06 2% off, more at narrow gaps. Our DFT code, or in a repeat VASP, gives the permittivity and the Born charges, and our own scripts impose the crystal's symmetry and the charges' sum rule, and take square roots for the indices."}, "notes": ["Our DFT code calculated the response to a field by perturbation theory in HSE06, on the structure from r²SCAN."], "structure": {"cell": {"a": 3.548, "c": 5.722}, "sites": [["In", "2b", "1/3", "2/3", 0], ["N", "2b", "1/3", "2/3", 0.3794]], "relaxed_in": "r²SCAN", "starting_structure": "a measured one from the Crystallography Open Database"}, "values": {"electronic_permittivity_in_HSE06": 7.31, "refractive_index_in_HSE06": 2.704, "birefringence_in_HSE06": 0.038}, "notes_on_the_results": {"notes": ["Electronic permittivity ε∞, with the ions held: 7.24 in the plane of a and b and 7.45 along c, with a mean of 7.31. Well below the gap and above the vibrations, the mean gives a refractive index of 2.704, and the birefringence is 0.038, with the higher index for a field along c.", "Born charges in e, as means over directions: In +2.93, N −2.93."]}, "run_times": {"this_calculation": ["Our DFT code, HSE06 single point (4 atoms, 144 k-points): 10 s on 16 vCPUs (Intel Xeon).", "Our DFT code, HSE06 DFPT permittivity and Born charges with their ground state (4 atoms, 144 k-points, 3,240-point non-uniform k-mesh for the field's response in a reduced basis, 48-point k-mesh for the exact exchange in that response): 3.3 min on 16 vCPUs (Intel Xeon).", "Together these used 56 vCPU-minutes."]}}